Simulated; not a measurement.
{"formula": "Cu2Ti3V(PO4)6", "space_group": "P1", "property": "orbital make-up of the electronic states", "method": {"name": "r²SCAN+U (U = 1.4 eV on Ti and 1 eV on V), with Löwdin's projections of the states", "program": "our DFT code", "known_error": "In our tests on eleven compounds of Cr to Ni, VASP's U, which acts on other orbitals than our DFT code's, gave the d states 1 to 9 points more of the valence edge, in one made the lowest empty state another band's, and moved the d states' centre up by up to 0.4 eV and the anion's p down by up to 0.6 in the five where those were compared, while another choice of orbitals often changes a share by 10 to 60% of itself."}, "notes": ["Our DFT code projects the states on free atoms' orbitals, made orthogonal by Löwdin's method, and our own script averages over energy, so counts and shares are approximate.", "A shell's centre is the mean energy of the middle 80% of its filled states, over all its element's atoms, and its marks are the means around their 10% and 90% points. Its count includes its share of the bonds, so a formally empty shell has one too.", "What a shell has below the lowest energy that is counted, as in the 2s bands of N, O and F, is left out, so its count can be short.", "Energies are from the Fermi level, and states are counted down to −12 eV. A shell may have gaps between its marks, so its centre is a mean and needn't be a level. Weight in a distant band can pull a mark far out, and the centre too.", "The U lowers the filled states of the shell that it acts on and raises the empty ones, so these figures depend on its size.", "Densities of states are of both spins, and are converged to about 5%, except beside narrow peaks and in dips. Those at the Fermi level are averaged over about 0.1 eV, so beside a steep edge they take in its tail.", "The rest of the states lies in shells that aren't named, such as most elements' outer s, or in no orbital, as between the atoms. Most metals' empty p shells aren't projected on, so their neighbours' counts and shares take in part of that weight.", "The remaining notes are on the crystal's structure and ground state.", "r²SCAN binds monovalent Cu in oxides too weakly against divalent Cu and the metal, by about 0.1 eV for each Cu atom in our test against measurement. So it makes Cu₂O unstable against CuO and Cu, though the real one is stable.", "r²SCAN+U can choose the wrong magnetic order, or give one to a crystal that really has none.", "With a U, an order of the d orbitals can distort a crystal far more than it really does."], "caution": "The crystal's structure or ground state is in some doubt; see the notes after the results.", "structure": {"cell": {"a": 8.489, "b": 8.556, "c": 8.588, "alpha": 60.17, "beta": 60.67, "gamma": 60.35}, "sites": [["Cu", "1a", 0, 0, 0], ["Cu", "1a", 0.4791, 0.5616, 0.3564], ["Ti", "1a", 0.075, 0.6428, 0.6507], ["Ti", "1a", 0.5687, 0.1437, 0.1456], ["Ti", "1a", 0.9158, 0.3629, 0.3722], ["V", "1a", 0.4228, 0.862, 0.8563], ["P", "1a", 0.2374, 0.9727, 0.2449], ["P", "1a", 0.2405, 0.5455, 0.9688], ["P", "1a", 0.2545, 0.2555, 0.5381], ["P", "1a", 0.7441, 0.7534, 0.4664], ["P", "1a", 0.7522, 0.4553, 0.0374], ["P", "1a", 0.7545, 0.0356, 0.7584], ["O", "1a", 0.0613, 0.1267, 0.3129], ["O", "1a", 0.0647, 0.4983, 0.1296], ["O", "1a", 0.0744, 0.3175, 0.4932], ["O", "1a", 0.2262, 0.9564, 0.0811], ["O", "1a", 0.229, 0.7383, 0.9537], ["O", "1a", 0.2409, 0.0939, 0.727], ["O", "1a", 0.2469, 0.5647, 0.779], ["O", "1a", 0.2534, 0.7766, 0.4087], ["O", "1a", 0.2658, 0.425, 0.5478], ["O", "1a", 0.421, 0.01, 0.1888], ["O", "1a", 0.4235, 0.3827, 0.0081], ["O", "1a", 0.4324, 0.1991, 0.375], ["O", "1a", 0.5629, 0.8026, 0.626], ["O", "1a", 0.5677, 0.6165, 0.0131], ["O", "1a", 0.5744, 0, 0.8111], ["O", "1a", 0.7424, 0.4286, 0.2354], ["O", "1a", 0.7464, 0.5909, 0.4338], ["O", "1a", 0.7499, 0.923, 0.2783], ["O", "1a", 0.7564, 0.2254, 0.5964], ["O", "1a", 0.7665, 0.0441, 0.9286], ["O", "1a", 0.7666, 0.2636, 0.0488], ["O", "1a", 0.9227, 0.6968, 0.5117], ["O", "1a", 0.9311, 0.4982, 0.8799], ["O", "1a", 0.9354, 0.8729, 0.7005]], "relaxed_in": "r²SCAN+U (U = 1.4 eV on Ti and 1 eV on V)", "starting_structure": "a calculated one from the Materials Project"}, "values": {"filled_shells": {"Cu 3d": {"electrons_per_atom": 9.5, "centre_eV": -1.43, "lower_mark_eV": -3.3, "upper_mark_eV": -0.7}, "Ti 3d": {"electrons_per_atom": 1.9, "centre_eV": -5.95, "lower_mark_eV": -9.2, "upper_mark_eV": -3.2}, "V 3d": {"electrons_per_atom": 3.0, "centre_eV": -2.87, "lower_mark_eV": -7.7, "upper_mark_eV": -0.3}, "P 3p": {"electrons_per_atom": 1.0, "centre_eV": -7.21, "lower_mark_eV": -8.4, "upper_mark_eV": -4.3}, "O 2p": {"electrons_per_atom": 5.0, "centre_eV": -4.97, "lower_mark_eV": -8.5, "upper_mark_eV": -2.5}}, "states_at_the_fermi_level_per_eV_per_atom": 0.23, "mean_states_per_eV_per_atom_in_ranges_from_the_fermi_level": {"−1.5 to 0 eV": 0.3, "−0.3 to 0 eV": 0.1, "0 to 0.3 eV": 0.093, "0 to 1.5 eV": 0.15}, "shares_at_the_fermi_level_percent": {"Cu 3d": 72, "O 2p": 16, "V 3d": 6, "Ti 3d": 1, "P 3p": 1, "the rest": 5}, "states_at_the_fermi_level_per_eV_per_atom_of_its_element": {"Cu 3d": 2.95, "Ti 3d": 0.032, "V 3d": 0.47, "P 3p": 0.011, "O 2p": 0.054}}, "ground_state": {"method": "r²SCAN+U", "program": "our DFT code", "energy_above_hull_meV_per_atom": 11, "magnetic_order": "ferrimagnetic", "kind_of_order_is_decided_in_this_method": false}, "notes_on_the_results": {"notes": ["Within 1.5 eV of the Fermi level the density of states, per eV and atom and averaged over about 0.1 eV, is highest (0.85) at the upper end of that range. Unaveraged, it is under 0.002, as in a gap or a very light band, from about +0.12 to +1.17 eV.", "The remaining notes are on the crystal's structure and ground state.", "The crystal's relaxation moved far from the starting structure.", "The crystal's relaxation began in space group R3 with 36 atoms in the primitive cell, and didn't keep that symmetry.", "The magnetic order is undecided, since the lowest states are too close to rank with confidence.", "The electrons with a U may settle in several states, and this is the lowest that a search found in this cell.", "The ground state's Fermi level lies less than 0.1 eV below a gap of about 1.1 eV, with 1 hole between them for every 36 atoms.", "The crystal comes out as a metal with its U, which suits insulators: a U favours moments, and an order of charges or orbitals that would open a gap can be missed."]}, "run_times": {"this_property": ["Our DFT code, r²SCAN+U single point with density of states (36 atoms, 5×5×5 k-mesh, 10×10×10 k-mesh for the density of states, spin-polarised): 21 min on 16 vCPUs (AMD EPYC)."]}}